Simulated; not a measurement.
{"material": "amorphous SiO₂/largely crystalline HfO₂ with an oxide layer of 75% Tl and 25% Ti", "family": "dipole layers between amorphous silica and largely crystalline hafnia", "design": {"dopant": "Tl", "codopant": "Ti", "share": 25}, "added_cations_1e14_per_cm2": {"Ti": 1.81, "Tl": 5.44}, "method": "Learned potentials made this structure. NEP89 quenched the two films, and PET-MAD relaxed them, and then, with every mass set to 25 u, melted the middle of the stack at 5000 K, held it at 3200 K for 4.5 ps, cooled it to 1400 K in 9 ps and then to 100 K, and relaxed it. r²SCAN at 500 eV (PAW, Γ point, dipole correction) then relaxed it for up to 12 steps, towards 0.12 eV/Å. Atoms tagged 0 stayed where the potentials put them, and those tagged 2 moved as one body. The undoped stacks' and crystalline oxides' values were calculated beforehand in the DFT code, with the same PAW files. A threshold shift is the vacuum step of a blank, which is the same stack with a layer of HfO₂, less this stack's.", "check_against_measurements": "This method missed its check: for six elements, differences between mean shifts were 0.32 V off, where 0.25 was allowed and predicting no change gives 0.44. That supports a large change's direction, and not its size. The other quantities are unchecked. Measured with Ti alone, in other stacks: about +0.25 V for 1 nm of its oxide (Maeng et al., Applied Physics Letters 96, 082905, 2010). No measured shift was compared for Tl.", "limits": "There is no silicon channel, gate metal or fixed charge, and the layer was put at the interface by hand. The potentials have no explicit long-range electrostatics. PET-MAD's energies favour large dipoles more than r²SCAN's do, so it probably exaggerates differences between layers. The slab's free faces can set its gap. The melt's height is fixed by an assumed volume for each oxide, which the added thickness mostly repeats.", "note": "This is one small glass. Its step scatters from glass to glass by 0.6 to 1.2 V, depending on the layer, so only the mean of many is a prediction. A state's shares are as the DFT code divides it among the atoms, and another division would give other shares.", "zero_of_the_shifts": "The blank only adds HfO₂ to HfO₂, which should shift nothing, yet its vacuum step lies 0.26 ± 0.05 V from that of the stack with no layer, for an unknown cause. So the zero of these shifts is unsure by about that much, and those from the blank were mostly more negative than the measured ones.", "threshold_shift_of_all_cells_V": {"mean": -0.962, "standard_error": 0.072, "cells": 125, "mean_from_the_stack_with_no_layer": -0.69}, "r2SCAN": {"vacuum_step_hafnia_less_silica_eV": -2.553, "slab_gap_eV": 2.582, "highest_filled_state_shares": {"Si": 0.04, "O": 0.52, "Hf": 0.0, "Tl": 0.43, "Ti": 0.01}, "lowest_empty_state_shares": {"Si": 0.01, "O": 0.25, "Hf": 0.08, "Tl": 0.02, "Ti": 0.64}, "threshold_shift_V": 0.859, "largest_force_left_eV_per_angstrom": 0.191, "dopants": {"Ti": {"effective_coordination_number": 3.91, "oxygen_bond_angstrom": 1.845, "share_of_its_oxygens_on_Si": 0.43, "share_of_its_oxygens_on_Hf": 0.43}, "Tl": {"effective_coordination_number": 3.52, "oxygen_bond_angstrom": 2.657, "share_of_its_oxygens_on_Si": 0.53, "share_of_its_oxygens_on_Hf": 0.53}}, "Si_O_Si_bridges": 43, "oxygens_on_one_Si": 10, "O_O_bonds": 0}, "structure_from_the_learned_potentials": {"cell_angstrom": [10.5, 10.5, 29.0], "elements": "Si O O O O O Si O O O O O Si Si O Si O O O Si O O O Si O Si Si Si O O Si Si O Si Si Si O O O Si Si O Si O O Si O O O O O Si O Si O O O O Si O Si O Si O O O O O O O O O O O O O O O Hf Hf O O O O O Hf Hf Hf Hf O O O O O O O Hf O Hf Hf O Hf O Hf Hf O O O O O Hf O O O O O O Hf O O O Hf O O Hf Hf O Hf O O Hf O Hf Hf O Hf O O O O O O Hf Hf Tl O Tl O O Tl O O Ti Tl O Tl O Ti Tl", "tags": "110111110011111110000100100001110110001000001000001010101010001011100111111222121221212111212211212222212221112112122112121111122212212211122211111111111111111", "positions_angstrom": [[9.928, 2.062, 11.485], [7.688, 7.467, 11.028], [5.498, 1.942, 7.695], [5.062, 8.055, 11.595], [8.691, 1.506, 12.241], [3.066, 6.711, 10.581], [2.166, 6.36, 9.305], [7.86, 9.665, 14.677], [8.62, 5.064, 6.595], [3.021, 6.167, 7.901], [3.29, 2.71, 12.365], [9.888, 6.096, 11.285], [6.153, 7.608, 10.503], [3.908, 6.926, 11.993], [5.713, 6.086, 10.034], [7.337, 8.167, 15.175], [7.393, 4.947, 11.543], [2.45, 4.68, 5.692], [6.457, 4.384, 7.924], [3.416, 8.642, 6.156], [3.221, 0.674, 7.335], [8.358, 5.789, 9.115], [1.993, 8.897, 6.952], [6.089, 3.212, 6.873], [2.324, 1.203, 16.134], [8.752, 9.887, 7.217], [2.376, 6.126, 6.386], [6.188, 8.374, 7.707], [5.011, 3.895, 5.869], [3.772, 1.673, 9.828], [0.371, 4.813, 11.018], [4.411, 2.164, 11.291], [9.232, 0.253, 5.918], [8.356, 5.999, 10.73], [1.033, 2.108, 15.722], [0.744, 7.982, 7.479], [3.233, 3.182, 7.688], [9.786, 8.64, 7.39], [1.109, 7.58, 9.014], [7.53, 5.58, 7.711], [8.826, 3.444, 6.496], [0.48, 1.343, 7.535], [0.002, 1.269, 5.976], [3.533, 9.895, 5.126], [1.257, 5.057, 9.681], [3.462, 3.5, 6.088], [7.404, 2.807, 6.025], [4.726, 8.61, 7.089], [8.807, 0.345, 8.536], [3.287, 2.171, 5.182], [4.74, 5.536, 12.323], [3.953, 1.818, 8.237], [0.814, 1.85, 12.344], [2.821, 0.724, 5.729], [1.406, 4.446, 12.213], [9.991, 2.781, 5.569], [5.356, 3.426, 10.875], [9.069, 2.975, 8.038], [5.793, 4.926, 11.22], [6.768, 6.92, 7.289], [9.789, 1.638, 8.596], [0.836, 6.633, 6.548], [1.796, 3.001, 12.877], [7.237, 9.408, 7.043], [5.042, 0.906, 12.008], [10.409, 1.465, 10.046], [9.799, 3.628, 10.999], [3.229, 7.18, 5.475], [1.272, 0.677, 5.215], [6.782, 8.279, 16.745], [3.012, 7.589, 13.097], [6.096, 8.636, 9.28], [8.949, 5.415, 20.249], [9.134, 6.964, 18.115], [8.859, 1.873, 20.223], [10.082, 5.411, 23.825], [2.025, 5.417, 23.864], [7.594, 3.669, 22.056], [2.319, 1.779, 18.227], [0.877, 0.161, 23.445], [1.594, 7.451, 18.839], [10.12, 3.661, 21.868], [2.027, 8.91, 23.864], [6.84, 7.455, 19.258], [4.827, 5.423, 23.806], [10.402, 0.319, 19.722], [3.458, 8.916, 22.33], [10.078, 3.653, 19.712], [2.351, 5.753, 17.852], [6.481, 5.361, 16.84], [4.829, 1.922, 23.808], [9.164, 0.444, 18.131], [10.119, 7.163, 21.868], [4.868, 7.168, 21.848], [0.898, 2.144, 19.775], [5.945, 2.286, 19.307], [8.71, 5.419, 22.352], [3.431, 5.638, 15.971], [8.71, 1.919, 22.352], [0.878, 7.164, 23.447], [7.596, 7.171, 22.057], [6.118, 0.171, 23.44], [4.827, 8.92, 23.804], [5.134, 6.583, 16.161], [0.879, 3.662, 23.447], [2.339, 0.163, 22.046], [4.867, 3.666, 21.851], [4.064, 0.687, 17.933], [8.622, 7.147, 15.039], [0.865, 5.086, 19.295], [6.12, 3.67, 23.439], [8.52, 3.687, 18.315], [3.582, 5.526, 20.222], [7.267, 5.42, 23.869], [3.571, 1.882, 20.211], [2.342, 3.666, 22.049], [10.083, 8.919, 23.824], [7.996, 8.872, 18.359], [0.765, 6.086, 16.694], [2.029, 1.912, 23.864], [9.384, 8.898, 20.018], [6.12, 7.17, 23.436], [6.028, 5.117, 19.62], [0.664, 8.405, 15.116], [4.935, 7.083, 19.772], [7.594, 5.547, 18.475], [1.456, 10.457, 18.634], [3.459, 1.915, 22.332], [7.27, 1.922, 23.874], [7.592, 0.172, 22.058], [4.563, 3.722, 19.733], [7.267, 8.922, 23.87], [3.458, 5.418, 22.332], [4.894, 0.302, 19.637], [2.339, 7.166, 22.045], [8.71, 8.921, 22.351], [4.14, 8.946, 20.126], [1.572, 3.067, 14.483], [3.25, 3.754, 18.21], [4.866, 0.169, 21.851], [10.087, 1.912, 23.821], [10.118, 0.159, 21.865], [10.453, 6.957, 19.704], [7.659, 1.806, 18.447], [4.805, 1.926, 15.469], [10.232, 1.202, 15.287], [2.92, 9.897, 11.745], [7.48, 1.347, 16.476], [0.79, 2.829, 17.155], [10.155, 8.845, 12.919], [6.768, 10.352, 19.028], [9.291, 9.085, 16.761], [10.112, 7.446, 16.126], [1.613, 6.056, 14.291], [4.173, 6.966, 17.945], [2.71, 9.218, 16.578], [6.006, 7.485, 14.548], [8.825, 0.25, 15.931], [7.19, 10.346, 11.799]]}, "structure_after_r2SCAN": {"cell_angstrom": [10.5, 10.5, 29.0], "elements": "Si O O O O O Si O O O O O Si Si O Si O O O Si O O O Si O Si Si Si O O Si Si O Si Si Si O O O Si Si O Si O O Si O O O O O Si O Si O O O O Si O Si O Si O O O O O O O O O O O O O O O Hf Hf O O O O O Hf Hf Hf Hf O O O O O O O Hf O Hf Hf O Hf O Hf Hf O O O O O Hf O O O O O O Hf O O O Hf O O Hf Hf O Hf O O Hf O Hf Hf O Hf O O O O O O Hf Hf Tl O Tl O O Tl O O Ti Tl O Tl O Ti Tl", "tags": "110111110011111110000100100001110110001000001000001010101010001011100111111222121221212111212211212222212221112112122112121111122212212211122211111111111111111", "positions_angstrom": [[10.026, 2.162, 11.508], [7.651, 7.597, 10.994], [5.498, 1.942, 7.695], [5.036, 8.119, 11.617], [8.9, 1.335, 12.208], [3.042, 6.767, 10.579], [2.157, 6.375, 9.302], [7.964, 10.888, 15.23], [8.62, 5.064, 6.595], [3.021, 6.167, 7.901], [3.292, 2.953, 12.136], [9.851, 6.231, 11.274], [6.104, 7.692, 10.49], [3.877, 6.978, 11.968], [5.692, 6.179, 9.994], [7.497, 9.371, 15.696], [7.369, 5.082, 11.544], [2.45, 4.68, 5.692], [6.457, 4.384, 7.924], [3.416, 8.642, 6.156], [3.221, 0.674, 7.335], [8.349, 5.835, 9.114], [1.993, 8.897, 6.952], [6.089, 3.212, 6.873], [2.572, 1.974, 16.567], [8.752, 9.887, 7.217], [2.376, 6.126, 6.386], [6.188, 8.374, 7.707], [5.011, 3.895, 5.869], [3.838, 1.646, 9.824], [0.34, 4.95, 11.076], [4.455, 2.259, 11.225], [9.232, 0.253, 5.918], [8.326, 6.129, 10.712], [1.462, 2.962, 15.916], [0.744, 7.982, 7.479], [3.233, 3.182, 7.688], [9.786, 8.64, 7.39], [1.09, 7.577, 9.012], [7.53, 5.58, 7.711], [8.826, 3.444, 6.496], [0.48, 1.343, 7.535], [0.002, 1.269, 5.976], [3.533, 9.895, 5.126], [1.245, 5.083, 9.733], [3.462, 3.5, 6.088], [7.404, 2.807, 6.025], [4.726, 8.61, 7.089], [8.807, 0.345, 8.536], [3.287, 2.171, 5.182], [4.734, 5.595, 12.282], [3.953, 1.818, 8.237], [0.862, 2.122, 12.474], [2.821, 0.724, 5.729], [1.363, 4.737, 12.329], [9.991, 2.781, 5.569], [5.39, 3.52, 10.742], [9.069, 2.975, 8.038], [5.78, 5.007, 11.162], [6.768, 6.92, 7.289], [9.789, 1.638, 8.596], [0.836, 6.633, 6.548], [1.913, 3.283, 12.85], [7.237, 9.408, 7.043], [5.15, 1.159, 12.119], [10.47, 1.611, 10.041], [9.791, 3.735, 11.128], [3.229, 7.18, 5.475], [1.272, 0.677, 5.215], [7.092, 9.489, 17.296], [3.036, 7.562, 13.168], [6.067, 8.713, 9.27], [9.278, 6.6, 20.786], [9.418, 8.125, 18.637], [9.227, 3.011, 20.747], [10.478, 6.574, 24.349], [2.421, 6.579, 24.388], [7.989, 4.831, 22.58], [2.645, 2.956, 18.488], [1.273, 1.324, 23.969], [1.951, 8.553, 19.4], [10.516, 4.823, 22.391], [2.422, 10.073, 24.388], [7.148, 8.627, 19.778], [5.223, 6.585, 24.33], [10.755, 1.481, 20.197], [3.854, 10.078, 22.853], [10.348, 4.83, 20.265], [2.595, 6.867, 18.262], [6.816, 6.524, 17.348], [5.224, 3.085, 24.331], [9.486, 1.521, 18.625], [10.515, 8.325, 22.392], [5.264, 8.33, 22.371], [1.167, 3.363, 19.944], [6.268, 3.438, 19.798], [9.106, 6.581, 22.876], [3.702, 6.674, 16.447], [9.106, 3.081, 22.876], [1.274, 8.326, 23.97], [7.992, 8.333, 22.58], [6.514, 1.333, 23.963], [5.223, 10.082, 24.327], [5.362, 7.62, 16.677], [1.275, 4.825, 23.97], [2.735, 1.325, 22.57], [5.263, 4.828, 22.375], [4.406, 1.837, 18.397], [8.725, 8.328, 15.453], [1.098, 6.213, 19.638], [6.516, 4.832, 23.963], [8.828, 4.83, 18.868], [3.924, 6.662, 20.774], [7.663, 6.583, 24.393], [3.919, 3.036, 20.751], [2.738, 4.828, 22.573], [10.479, 10.081, 24.348], [8.354, 10.002, 18.84], [1.097, 7.431, 17.091], [2.425, 3.074, 24.388], [9.75, 10.059, 20.526], [6.516, 8.333, 23.96], [6.336, 6.272, 20.117], [0.831, 9.34, 15.063], [5.246, 8.227, 20.275], [7.902, 6.709, 18.983], [1.825, 11.604, 19.153], [3.855, 3.078, 22.856], [7.666, 3.084, 24.398], [7.988, 1.334, 22.581], [4.865, 4.861, 20.241], [7.663, 10.084, 24.394], [3.854, 6.58, 22.856], [5.212, 1.468, 20.131], [2.735, 8.328, 22.568], [9.106, 10.084, 22.874], [4.477, 10.102, 20.643], [2.041, 3.446, 14.465], [3.553, 4.884, 18.722], [5.262, 1.331, 22.374], [10.483, 3.075, 24.344], [10.514, 1.321, 22.389], [10.759, 8.117, 20.185], [7.983, 2.921, 18.976], [5.376, 2.021, 15.861], [10.491, 2.261, 15.683], [3.513, 9.952, 13.656], [7.798, 2.518, 17.015], [1.426, 4.047, 17.13], [10.213, 9.538, 12.706], [7.107, 11.499, 19.56], [9.688, 10.211, 17.147], [10.397, 8.638, 16.295], [1.561, 6.378, 14.656], [4.47, 8.041, 18.441], [2.814, 10.164, 17.375], [6.07, 8.787, 15.139], [9.098, 1.368, 16.392], [7.037, 10.381, 12.37]]}, "run_times": ["melt and quench of 2 cells with the learned potential PET-MAD, 64 runs (159 atoms): 1,997 to 5,311 s each on 4 vCPUs (AMD EPYC, Intel Xeon).", "r²SCAN relaxation, 125 runs (159 atoms): 112 to 1,273 s each on 16 vCPUs (AMD EPYC, Intel Xeon).", "HSE06 single point, 4 runs (159 atoms): 459 to 720 s each on 16 vCPUs (AMD EPYC)."]}